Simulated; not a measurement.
{"formula": "CuSbTeO6", "space_group": "P-31c", "property": "infrared spectrum", "method": {"name": "PBEsol+U (U = 7 eV on Cu), from the harmonic vibrations at Γ and the Born charges", "program": "dft", "known_error": "In our tests of r²SCAN on 200 measured infrared and Raman lines of 41 crystals, half of the frequencies were within 1.6% and nine in ten within 7%, soft ones worst, but no intensity was compared with a measurement; none of those tests was on a magnet or was in PBEsol+U."}, "notes": ["By symmetry, the optical modes are 3A1g + 8Eg, seen in Raman spectra alone; 5A2u + 9Eu, seen in infrared spectra alone; and 4A1u + 5A2g, seen in neither.", "Only a few kinds of bond are examined in naming a mode's motion, so it may also stretch others.", "The lines are at their harmonic, transverse frequencies. Stability away from Γ wasn't calculated. Intensities are areas, averaged over directions and for a mole of the formula as it's written. A relative one has the largest as 100, and is null where symmetry forbids the line. Brackets give the direction of the field that is absorbed. Only the main shares of the kinetic energy are given.", "HSE06, or a U, can also open a gap in a crystal that is really a metal, and an insulator's response then doesn't apply to it.", "The remaining notes are on the crystal's structure and ground state.", "r²SCAN binds monovalent Cu in oxides too weakly against divalent Cu and the metal, by about 0.1 eV for each Cu atom in our test against measurement. So it makes Cu₂O unstable against CuO and Cu, though the real one is stable.", "Without a U, r²SCAN can turn an insulating oxide or halide with moments into a metal.", "r²SCAN can give a metal moments that are too large, or that the real one lacks, and can choose the wrong order."], "caution": "Some of these results are doubtful; see the notes after them.", "structure": {"cell": {"a": 5.221, "c": 9.278}, "sites": [["Cu", "2b", 0, 0, 0], ["Sb", "2c", "1/3", "2/3", 0.25], ["Te", "2d", "2/3", "1/3", 0.25], ["O", "12i", 0.0069, 0.3632, 0.6347]], "relaxed_in": "r²SCAN", "starting_structure": "a calculated one from the Alexandria database"}, "values": {"infrared_active_lines": 14, "strongest_line_cm-1": 514, "its_intensity_km_per_mol": 2469, "total_intensity_km_per_mol": 4959, "highest_polar_longitudinal_frequency_cm-1": 657, "lines": [{"frequency_cm-1": 22, "symmetry": "Eg", "relative_intensity": null, "raman_active": true, "kinetic_energy": "Te 37%, Sb 36%, O 28%"}, {"frequency_cm-1": 55, "symmetry": "A2u (∥ c)", "relative_intensity": 3, "raman_active": false, "kinetic_energy": "Cu 84%"}, {"frequency_cm-1": 56, "symmetry": "Eu (⊥ c)", "relative_intensity": 0, "raman_active": false, "kinetic_energy": "Cu 99%"}, {"frequency_cm-1": 59, "symmetry": "Eu (⊥ c)", "relative_intensity": 4, "raman_active": false, "kinetic_energy": "Cu 84%"}, {"frequency_cm-1": 92, "symmetry": "A1u", "relative_intensity": null, "raman_active": false, "kinetic_energy": "Cu 100%"}, {"frequency_cm-1": 93, "symmetry": "A2g", "relative_intensity": null, "raman_active": false, "kinetic_energy": "Sb 50%, Te 26%, O 24%"}, {"frequency_cm-1": 122, "symmetry": "A2g", "relative_intensity": null, "raman_active": false, "kinetic_energy": "Te 56%, Sb 36%"}, {"frequency_cm-1": 135, "symmetry": "A2u (∥ c)", "relative_intensity": 0, "raman_active": false, "kinetic_energy": "Sb 52%, Te 42%"}, {"frequency_cm-1": 198, "symmetry": "Eu (⊥ c)", "relative_intensity": 0, "raman_active": false, "kinetic_energy": "O 98%"}, {"frequency_cm-1": 229, "symmetry": "Eg", "relative_intensity": null, "raman_active": true, "kinetic_energy": "O 94%"}, {"frequency_cm-1": 243, "symmetry": "A2u (∥ c)", "relative_intensity": 0, "raman_active": false, "kinetic_energy": "O 94%"}, {"frequency_cm-1": 263, "symmetry": "A2g", "relative_intensity": null, "raman_active": false, "kinetic_energy": "O 98%"}, {"frequency_cm-1": 292, "symmetry": "Eu (⊥ c)", "relative_intensity": 34, "raman_active": false, "kinetic_energy": "O 67%, Sb 32%"}, {"frequency_cm-1": 297, "symmetry": "A1u", "relative_intensity": null, "raman_active": false, "kinetic_energy": "O 100%"}, {"frequency_cm-1": 304, "symmetry": "Eg", "relative_intensity": null, "raman_active": true, "kinetic_energy": "Sb 47%, O 43%"}, {"frequency_cm-1": 313, "symmetry": "Eu (⊥ c)", "relative_intensity": 7, "raman_active": false, "kinetic_energy": "Te 49%, O 28%, Sb 23%"}, {"frequency_cm-1": 314, "symmetry": "A1g", "relative_intensity": null, "raman_active": true, "kinetic_energy": "O 100%"}, {"frequency_cm-1": 322, "symmetry": "Eg", "relative_intensity": null, "raman_active": true, "kinetic_energy": "O 55%, Te 38%"}, {"frequency_cm-1": 490, "symmetry": "Eu (⊥ c)", "relative_intensity": 15, "raman_active": false, "kinetic_energy": "O 97%", "motion": "stretches Sb–O"}, {"frequency_cm-1": 491, "symmetry": "Eg", "relative_intensity": null, "raman_active": true, "kinetic_energy": "O 97%", "motion": "stretches Sb–O"}, {"frequency_cm-1": 514, "symmetry": "Eu (⊥ c)", "relative_intensity": 100, "raman_active": false, "kinetic_energy": "O 88%", "motion": "stretches Te–O and Sb–O"}, {"frequency_cm-1": 522, "symmetry": "Eg", "relative_intensity": null, "raman_active": true, "kinetic_energy": "O 88%", "motion": "stretches Te–O and Sb–O"}, {"frequency_cm-1": 538, "symmetry": "Eg", "relative_intensity": null, "raman_active": true, "kinetic_energy": "O 100%", "motion": "stretches Te–O"}, {"frequency_cm-1": 552, "symmetry": "Eu (⊥ c)", "relative_intensity": 8, "raman_active": false, "kinetic_energy": "O 100%", "motion": "stretches Te–O"}, {"frequency_cm-1": 560, "symmetry": "A2u (∥ c)", "relative_intensity": 17, "raman_active": false, "kinetic_energy": "O 82%", "motion": "stretches Sb–O"}, {"frequency_cm-1": 563, "symmetry": "A2g", "relative_intensity": null, "raman_active": false, "kinetic_energy": "O 94%", "motion": "stretches Sb–O"}, {"frequency_cm-1": 584, "symmetry": "A2u (∥ c)", "relative_intensity": 11, "raman_active": false, "kinetic_energy": "O 87%", "motion": "stretches Te–O"}, {"frequency_cm-1": 594, "symmetry": "A1u", "relative_intensity": null, "raman_active": false, "kinetic_energy": "O 100%"}, {"frequency_cm-1": 604, "symmetry": "A1g", "relative_intensity": null, "raman_active": true, "kinetic_energy": "O 100%", "motion": "stretches Sb–O"}, {"frequency_cm-1": 623, "symmetry": "Eg", "relative_intensity": null, "raman_active": true, "kinetic_energy": "O 94%", "motion": "stretches Te–O and Sb–O"}, {"frequency_cm-1": 629, "symmetry": "Eu (⊥ c)", "relative_intensity": 0, "raman_active": false, "kinetic_energy": "O 95%", "motion": "stretches Te–O and Sb–O"}, {"frequency_cm-1": 633, "symmetry": "A1g", "relative_intensity": null, "raman_active": true, "kinetic_energy": "O 100%", "motion": "stretches Te–O"}, {"frequency_cm-1": 639, "symmetry": "A1u", "relative_intensity": null, "raman_active": false, "kinetic_energy": "O 100%", "motion": "stretches Te–O and Sb–O"}, {"frequency_cm-1": 652, "symmetry": "A2g", "relative_intensity": null, "raman_active": false, "kinetic_energy": "O 77%", "motion": "stretches Te–O"}]}, "ground_state": {"method": "r²SCAN", "program": "dft", "energy_above_hull_meV_per_atom": 121, "magnetic_order": "ferromagnetic", "kind_of_order_is_decided_in_this_method": false}, "notes_on_the_results": {"notes": ["In r²SCAN the gap is under 0.3 eV, so the crystal was relaxed again in PBEsol+U, with a U of 7 eV on Cu. These results are for that crystal, and the structure that is given is the one from which it began. The new cell is 2.5% larger, and its gap on the k-mesh is 0.62 eV.", "The Born charges, as means over directions and each element's atoms, are 1.51 for Cu, 4.34 for Sb, 4.67 for Te and −1.75 for O. A line's dipole needn't follow from the mean Born charges, since their principal values run from 2.73 to 5.15 for Sb, from 3.09 to 5.45 for Te and from −2.60 to −1.01 for O.", "The crystal has no gap in r²SCAN, and a separate run found one of 0.13 eV in HSE06. That gap is without spin–orbit coupling, which could narrow or close it.", "The remaining notes are on the crystal's structure and ground state.", "The magnetic order is undecided, since the lowest states are too close to rank with confidence."]}, "run_times": {"this_property": ["PBEsol+U single point, 3 runs (18 atoms): from 9 s (48 k-points, spin-polarised) to 15 s (192 k-points) on 4 vCPUs (Intel Xeon), summing to 38 s.", "PBEsol+U relaxation (18 atoms, 144 k-points, 7 steps): 10 s on 16 vCPUs (Intel Xeon).", "PBEsol+U single point with band energies (18 atoms, 196 k-points, bands at 73 k-points): 14 s on 16 vCPUs (Intel Xeon).", "PBEsol+U single point with band energies, 2 runs (18 atoms, 196 k-points): 17 s (bands at 24 k-points) and 21 s (bands at 39 k-points) on 4 vCPUs (Intel Xeon).", "PBEsol+U DFPT Γ-point phonons, permittivity and Born charges with their ground state (18 atoms, 196 k-points, further k-points of its own for the field's response): 2.0 min on 16 vCPUs (Intel Xeon).", "PBEsol+U DFPT Γ-point phonons with their ground state (18 atoms, 1,008 k-points): 4.5 min on 16 vCPUs (Intel Xeon).", "Together these used 1.9 vCPU-hours."]}}